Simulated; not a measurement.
{"formula": "CrV2MoO6", "space_group": "R3", "property": "piezoelectric response", "method": {"name": "r²SCAN+U (U = 1 eV on Cr, 1 eV on V and 2.7 eV on Mo), from the Berry phases and stresses of strained cells, the Born charges and the vibrations at Γ, at 0 K, with those charges from Berry phases, and with the electronic permittivity in HSE06, in its magnetic order", "program": "our DFT code", "known_error": "In our tests of r²SCAN on three crystals like wurtzite, d₃₃ was 2 to 20% from the measured one, and a soft crystal's coefficients, or those whose electrons' and atoms' parts largely cancel, can be much further off; none of those tests was on a magnet."}, "notes": ["Perturbation theory here doesn't take r²SCAN with spin, so the electronic permittivity, on which k² and g rest in part, is HSE06's. In our tests HSE06's electronic permittivity was 5% below the measured one in MnO, and 7 to 25% below PBEsol+U's in four oxides.", "The coefficients are the independent ones of one domain, in Voigt's notation, with x along a and y in the plane of a and b. e is for a held strain, and d for a free crystal. Both change sign in the inverted crystal.", "The remaining notes are on the crystal's structure and ground state.", "In r²SCAN+U, our DFT code puts Mo₂O₃, of which our lists have no measured sample, 0.2 eV per Mo below a mixture of Mo and MoO₂, with the metal at its fitted energy. VASP, whose U acts on other orbitals, puts it 0.1 eV above. So the energy of a reaction in which trivalent Mo changes its valence is unsure by a few tenths of an eV per Mo, which can bear on the energy above the hull.", "The gap in r²SCAN+U may be too narrow, but a U on Mo or W can also open a gap in a crystal that is really a metal.", "r²SCAN+U can choose the wrong magnetic order, or give one to a crystal that really has none."], "caution": "Some of these results are doubtful; see the notes after them.", "values": {"largest_longitudinal_e_C_per_m2": 0.49, "largest_longitudinal_d_pC_per_N": 1.2, "largest_shear_d_pC_per_N": 3.0, "size_of_hydrostatic_d_pC_per_N": 2.5, "largest_longitudinal_g_mV_m_per_N": 9.8, "largest_thickness_coupling_k2_percent": 0.5, "largest_shear_thickness_coupling_k2_percent": 0.6, "largest_clamped_film_e31f_C_per_m2": 0.54, "largest_harvesting_figure_GPa": 2.4, "e_C_per_m2": {"e11": -0.16, "e14": -0.17, "e15": -0.2, "e22": 0.0, "e31": 0.56, "e33": 0.49}, "d_pC_per_N": {"d11": -1.0, "d14": -2.1, "d15": -2.0, "d22": 0.3, "d31": 1.0, "d33": 0.4}, "elastic_constants_GPa": {"C11": 327, "C12": 152, "C13": 172, "C33": 325, "C44": 97.9, "C14": -16.5, "C15": 8.0}}, "structure": {"cell": {"a": 5.084, "c": 14.056}, "sites": [["Cr", "3a", 0, 0, 0], ["V", "3a", 0, 0, 0.1971], ["V", "3a", 0, 0, 0.6958], ["Mo", "3a", 0, 0, 0.4992], ["O", "9b", 0.0176, 0.3495, 0.2661], ["O", "9b", 0.0423, 0.6806, 0.7618]], "relaxed_in": "r²SCAN+U (U = 1 eV on Cr, 1 eV on V and 2.7 eV on Mo)", "starting_structure": "a calculated one from the Alexandria database"}, "ground_state": {"method": "r²SCAN+U", "program": "our DFT code", "energy_above_hull_meV_per_atom": 15, "magnetic_order": "antiferromagnetic"}, "notes_on_the_results": {"notes": ["The longitudinal e is largest in size along c, at +0.49 C/m². Of that, +0.50 comes from the electrons with the atoms held, and −0.01 from the atoms' shifts.", "A plate's most nearly longitudinal thickness vibration has a coupling k² of up to 0.5%, with the plate's normal along c. Along it, the static permittivity with the cell held is 15.8, and the stiffness against stretching is 325 GPa. A shear thickness vibration's k² is up to 0.6%, with the normal along (x, y, z) = (0.08, 0.96, 0.26). Its motion is along (x, y, z) = (−0.64, −0.23, 0.74), with an e of 0.26 C/m² in size and a stiffness at zero field of 91.9 GPa. The static permittivity along that normal is 13.3.", "In a film that its substrate holds in the plane, the transverse coefficient e₃₁,f, which is the charge on its faces for a stretch in the plane, is up to 0.54 C/m² in size, with the film's normal along (x, y, z) = (0.77, 0.13, 0.62). With that normal, e₃₁,f is +0.54 C/m² for a stretch along (x, y, z) = (0.30, 0.79, −0.54), against +0.26 for one across that. Of the +0.54, +0.27 comes from the electrons with the atoms held, and +0.27 from the atoms' shifts. The harvesting figure e₃₁,f²/ε is up to 2.4 GPa, with the normal along (x, y, z) = (−0.50, 0.64, 0.59), where the film's relative permittivity is 14.0.", "In size, the largest longitudinal d is 1.2 pC/N, along (x, y, z) = (−0.56, 0.79, 0.24). The largest voltage coefficient g of a plate with electrodes on its faces, which is d over the free crystal's permittivity, both along its normal, is 9.8 mV m/N, along (x, y, z) = (−0.56, 0.80, 0.22). The largest shear coefficient of any cut is 3.0 pC/N in size, with the field along (x, y, z) = (0.00, 0.97, 0.23), and the shear in a plane that contains the field. The hydrostatic coefficient, which is the polarisation that an equal pressure on all sides gives, is 2.5 pC/N in size. For a field along the polar axis, in whichever sense gives the larger result, the least of the three principal strain coefficients is 0.4 pC/N. That is no further from zero than its error of 0.8 pC/N, so its sign isn't settled.", "For comparison, the crystal was relaxed again and calculated wholly in PBEsol, with a U of 2.8 eV on Cr, 4.38 eV on Mo and 2.4 eV on V. Its volume there is 0.9% smaller. Its gap on the k-mesh is then 1.26 eV. That gives a largest longitudinal e of 0.38 C/m² and d of 1.2 pC/N. That relaxation, and any run in PBEsol with phonons or Berry phases, count in this record's times, but not in its values."]}, "run_times": {"this_property": ["Our DFT code, r²SCAN+U finite-difference Γ-point phonons with their ground state (20 atoms, 108 k-points, spin-polarised): 13 min on 16 vCPUs (Intel Xeon).", "Our DFT code, r²SCAN+U single point with Berry-phase polarisation, 26 runs (20 atoms, spin-polarised): from 35 s (7×7×7 k-mesh) to 10 min (8×8×8 k-mesh) on 16 vCPUs, summing to 1.7 h.", "Our DFT code, HSE06 single point (20 atoms, 49 k-points, spin-polarised): 5.2 min on 16 vCPUs (Intel Xeon).", "Our DFT code, HSE06 DFPT permittivity and Born charges with their ground state (20 atoms, 49 k-points, further k-points of its own for the field's response, spin-polarised): 6.0 min on 32 vCPUs (Intel Xeon).", "Our DFT code, PBEsol+U single point, 4 runs (20 atoms, spin-polarised): from 7 s (32 k-points, light settings) to 15 s (49 k-points) on 4 vCPUs (AMD EPYC), summing to 44 s.", "Our DFT code, PBEsol+U single point (20 atoms, 242 k-points, spin-polarised): 17 s on 16 vCPUs (AMD EPYC).", "Our DFT code, PBEsol+U search for the lowest filling of the orbitals, 2 runs (20 atoms, 16 k-points, spin-polarised, light settings): 7 to 48 s each on 4 vCPUs (AMD EPYC).", "Our DFT code, PBEsol+U relaxation (20 atoms, 49 k-points, spin-polarised, 6 steps): 13 s on 16 vCPUs (AMD EPYC).", "Our DFT code, PBEsol+U single point with band energies, 3 runs (20 atoms, 242 k-points, spin-polarised): from 16 s (bands at 7 k-points) to 21 s (bands at 48 k-points) on 16 vCPUs (AMD EPYC), summing to 54 s.", "Our DFT code, PBEsol+U DFPT Γ-point phonons, permittivity and Born charges with their ground state (20 atoms, 108 k-points, further k-points of its own for the field's response, spin-polarised): 5.2 min on 16 vCPUs (Intel Xeon).", "Our DFT code, PBEsol+U single point with Berry-phase polarisation, 5 runs (20 atoms, 7×7×7 k-mesh, spin-polarised): 26 to 98 s each on 16 vCPUs (Intel Xeon), summing to 6.1 min.", "Together these used 39 vCPU-hours."]}}